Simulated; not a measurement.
{"formula": "ScCr2C2", "space_group": "Fddd", "property": "altermagnetism and spin splitting", "method": {"name": "r²SCAN", "program": "dft", "known_error": "Its classing of a given order agreed with a second analysis for all 137 antiferromagnets in our tests, so it is as sure as the calculated order and structure."}, "notes": ["The remaining notes are on the crystal's structure and ground state.", "r²SCAN puts the magnetic metals Cr, Fe and Co too low in energy beside many of their compounds, so one that has been made can seem unstable, most of all where that element is among its competing phases.", "r²SCAN can give a metal moments that are too large, or that the real one lacks, and can choose the wrong order."], "values": {"is_altermagnet": false, "largest_spin_moment_within_a_sphere_μB": 0.79}, "structure": {"origin_choice": 2, "cell": {"a": 6.469, "b": 8.177, "c": 8.419}, "sites": [["Sc", "8a", 0.125, 0.125, 0.125], ["Cr", "16g", 0.125, 0.125, 0.49], ["C", "16f", 0.125, 0.4106, 0.125]], "relaxed_in": "r²SCAN", "starting_structure": "a calculated one from the Alexandria database"}, "ground_state": {"method": "r²SCAN", "program": "dft", "energy_above_hull_meV_per_atom": 73, "magnetic_order": "antiferromagnetic"}, "notes_on_the_results": {"notes": ["In the calculated order, spins are opposed in all of the Cr–Cr pairs at 2.27 Å and in all at 2.61 Å. The real crystal's pattern can be another.", "It isn't an altermagnet, since an inversion takes one spin's atoms to the other's, which makes the two spins' bands the same at every k-point. None of the orders that were searched is one."]}}